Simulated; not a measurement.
{"formula": "Y6InTe5", "space_group": "C2/m", "property": "relaxed structure and formation energy", "method": {"name": "r²SCAN+rVV10", "program": "dft"}, "notes": ["A learned potential took the relaxation's first steps, and DFT finished it. No distortion of lower symmetry was looked for, except any that an order of spins or orbitals brings, so the crystal may be unstable against one.", "The values with spin–orbit coupling rest on a further run, with no atom moved. All the others leave it out.", "The hull is built from a list of measured and predicted phases of these elements, in the same method. Most of those were relaxed by a learned potential and then loosely by DFT, which in a few left the potential's cell as it was.", "In our tests the cohesive energies of 22 transition metals missed by 0.4 eV per atom on average, and a compound carries its elements' errors in proportion.", "The states at the Fermi level are averaged over about 0.1 eV.", "A label such as Y1 counts that element's sites, in the structure's order.", "The formation energy is relative to hcp Y (ferromagnetic in r²SCAN+rVV10, unlike the real metal; the moments lower that metal by about 40 meV per Y atom), fcc In and trigonal Te.", "Our list of phases has no other structure of this formula, so none was compared."], "values": {"formation_energy_eV_per_atom": -1.437, "energy_above_hull_meV_per_atom": 0, "cohesive_energy_eV_per_atom": 4.87, "band_gap_eV": 0.0, "states_at_fermi_level_per_eV_per_atom": 0.42, "unenhanced_sommerfeld_coefficient_mJ_per_K2_per_mol_of_atoms": 0.98, "density_g_per_cm3": 6.09, "volume_Å3_per_atom": 29.25, "magnetic_order": "none", "formation_energy_with_spin_orbit_eV_per_atom": -1.431, "band_gap_with_spin_orbit_eV": 0.0, "states_at_fermi_level_with_spin_orbit_per_eV_per_atom": 0.42, "dimensions_of_bonding": 3, "is_polar": false, "nearest_neighbours_Å": {"Y–In": 2.98, "Y–Te": 3.08}, "neighbours": {"Y1": "1 In at 2.98 Å and 5 Te (2 at 3.09, 2 at 3.11 and 1 at 3.18 Å)", "Y2": "1 In at 2.98 Å and 5 Te (2 at 3.08, 2 at 3.09 and 1 at 3.14 Å)", "In": "6 Y at 2.98 Å [octahedron]", "Te1": "6 Y (4 at 3.08 and 2 at 3.18 Å)", "Te2": "6 Y at 3.09 Å", "Te3": "6 Y (2 at 3.08, 2 at 3.11 and 2 at 3.14 Å)"}, "lowest_mixture_of_other_formulas": [{"formula": "Y5InTe4", "space_group": "I4/m", "share_of_atoms": 0.833, "formation_energy_eV_per_atom": -1.409, "structure_is_from": "Alexandria"}, {"formula": "YTe", "space_group": "P6_3/mmc", "share_of_atoms": 0.167, "formation_energy_eV_per_atom": -1.578, "structure_is_by_analogy": true}], "energy_above_that_mixture_meV_per_atom": 0}, "structure": {"cell": {"a": 7.556, "b": 13.058, "c": 7.544, "beta": 109.43}, "sites": [["Y", "4i", 0.2387, 0, 0.7546], ["Y", "8j", 0.2409, 0.161, 0.2418], ["In", "2a", 0, 0, 0], ["Te", "2d", 0, 0.5, 0.5], ["Te", "4g", 0, 0.3346, 0], ["Te", "4h", 0, 0.1717, 0.5]], "relaxed_in": "r²SCAN+rVV10", "before_relaxation": {"source": "a calculated one from the Alexandria database", "space_group": "C2/m", "cell": {"a": 7.6, "b": 13.125, "c": 7.585, "beta": 109.34}, "sites": [["Y", "4i", 0.2397, 0, 0.7541], ["Y", "8j", 0.2415, 0.1617, 0.2422], ["In", "2a", 0, 0, 0], ["Te", "2d", 0, 0.5, 0.5], ["Te", "4g", 0, 0.3346, 0], ["Te", "4h", 0, 0.1714, 0.5]]}}, "notes_on_the_results": {"notes": ["Through its 5 Te, each Y shares edges with 8 Y, and corners with 9 Y (Y–Te–Y 85 to 180°). That count leaves out In.", "The YTe in the mixture lies 35 meV per atom below a measured form, which is in space group Fm-3m (COD 9008769).", "The relaxed crystal is itself among the listed phases, one from Alexandria.", "No lower state came from starting with parallel spins."], "on_the_method": {"known_error": "On compounds with a large volume per atom in our tests, it missed measured formation enthalpies by 0.06 eV per atom and volumes by 1.7% on average. Its competing phases and elements may have used any of our builds. Put on one zero, their energies agreed within 0.13 meV per atom in nine of ten, but about one magnetic run in fifty ended in another state."}}, "run_times": {"relaxation_and_ground_state": ["The learned potential PET-MAD, first guess at the structure, which DFT may not use (12 atoms): 8 s on 4 vCPUs (AMD EPYC).", "r²SCAN+rVV10 single point (12 atoms, 3×3×3 k-mesh, spin-polarised): 30 s on 4 vCPUs (AMD EPYC).", "r²SCAN+rVV10 single point, 4 runs (12 atoms): from 7 s (96 k-points, light settings) to 38 s (256 k-points) on 16 vCPUs, summing to 69 s.", "r²SCAN+rVV10 relaxation, 2 runs (12 atoms): 13 s (96 k-points, 5 steps) and 21 s (256 k-points, 4 steps) on 16 vCPUs (AMD EPYC).", "r²SCAN+rVV10 single point with band energies (12 atoms, 135 k-points, bands at 192 k-points): 23 s on 16 vCPUs (AMD EPYC).", "r²SCAN+rVV10 single point with density of states (12 atoms, 63 k-points, 504-point k-mesh for the density of states): 21 s on 16 vCPUs (AMD EPYC).", "r²SCAN+rVV10+SOC single point with density of states (12 atoms, 63 k-points, 504-point k-mesh for the density of states): 58 s on 16 vCPUs (AMD EPYC).", "Together these used 57 vCPU-minutes."]}}